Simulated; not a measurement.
{"material": "amorphous In₂Si₂O₇ on monolayer WSe₂", "family": "amorphous insulators on monolayer channels", "design": {"channel": "WSe2", "host": "Si", "guest": "In", "share": 0.5, "nitrogen": 0}, "what": "band alignment of amorphous In₂Si₂O₇ and monolayer WSe₂, as the mean of 16 stacks", "method": "A stack is periodic, with one perfect trigonal prismatic sheet of 12 formula units between the two faces of a film of the insulator. The film was melted and quenched alone by the learned potential PET-MAD, with every mass set to 25 u, and four hydrogens on each face, which extra anions balance (two H₂O in an oxide). Restraints kept it within 21 Å, the anions apart, and each hydrogen on an anion near its face. That potential, with D3's dispersion, laid the sheet on the film and set the stack's height. Then r²SCAN+rVV10 relaxed its atoms for up to about eight steps at Γ, and r²SCAN at one other k-point lined up the sheet and the film's middle by the potentials at their atoms. The insulator's edges are medians over 6 cells of the glass alone, which PET-MAD quenched and r²SCAN relaxed. They are from PBE0 with 1/ε∞ of exact exchange, in one snapshot of PET-MAD's zero-point and 300 K vibrations. The sheet is cut from the 2H crystal, as r²SCAN+rVV10 relaxes that. Its edges are the free sheet's in HSE06, each moved as spin–orbit coupling moves r²SCAN's. The code is our DFT code, but for the crystal, the spin–orbit shifts and the glass's ε∞, which are VASP's. The optical permittivity is from r²SCAN in VASP.", "check_against_measurements": {"summary": "This method failed its check, against 20 barriers for holes by photoemission on MoS₂ and WS₂ of one or more layers. A change of insulator was 1.31 eV off (root mean square), where 0.5 was allowed and predicting no change gives 1.28. The values were 1.0 eV off, and the worst, one each of TiO₂ and ZnO, 2.5 eV. Three changes of channel on silica were 0.95 eV off, against 0.57. Six conduction edges by internal photoemission were from 0.4 eV too low to 1.4 eV too high. These figures are from before hydrogen was tethered to the anions in the melt. The channel's gap, which the barrier for electrons subtracts, is unchecked, as are the density, the permittivity and the bonds.", "properties": {}}, "caveats": ["The barriers rest on the dipoles of the film's faces, which the potential and the assumed amount of hydrogen set, and the standard errors leave that out. The potential feels no long-range field, and nothing keeps a film unpolarised. So a stack's barriers are for the film's middle, between faces whose own can differ by 2 eV. An insulator that is grown on a sheet may meet it quite differently, and its screening of the sheet's gap isn't included.", "A stack has a gap if r²SCAN gives it over 0.3 eV at its one k-point. The others are averaged in, and the mean is unsound if they are the majority.", "By our own rule, a cell is partly crystallised if its cations' strongest Bragg peak is over half a perfect crystal's. Glassy ones have 0.15 to 0.4 of it, and some lie between.", "The hybrid's gaps of these glasses can miss those of real films by about 2 eV either way. Silica's is 9.9 eV against a measured 8.9 (Afanas'ev and Stesmans, 2000).", "The quick quench leaves defects in some films, such as molecules of water, or silicon with under four anions."], "against_photoemission": "This very pair wasn't compared. In the check's SiO₂ on multilayer WSe₂, the insulator's conduction edge over the channel's valence edge is 0.41 eV below one group's measured value. This design may miss by another amount.", "percent_of_stacks_with_a_gap": 93.75, "channel_gap_ev": 1.763, "values": {"electron_barrier_ev": -0.42, "hole_barrier_ev": 3.853, "insulator_gap_ev": 5.195, "density_g_cm3": 4.184, "optical_permittivity": 2.917}, "standard_errors_of_sampling": {"electron_barrier_ev": 0.134, "hole_barrier_ev": 0.135, "insulator_gap_ev": 0.093, "density_g_cm3": 0.027, "optical_permittivity": 0.014}, "standard_deviation_between_stacks_ev": 0.498, "with_the_glass_edges_from": {"r2scan": {"electron_barrier_ev": -1.258, "hole_barrier_ev": 2.167}, "hse06": {"electron_barrier_ev": -0.964, "hole_barrier_ev": 2.974}, "dielectric_dependent_pbe0_at_rest": {"electron_barrier_ev": -0.308, "hole_barrier_ev": 4.008}}, "partly_crystallised_but_counted_with_the_rest": {"stacks": "0 of 16", "cells_of_the_glass": "0 of 6"}, "estimate_for_four_sheets": {"how": "No such stack was calculated. Four free sheets' edges are placed by the potentials at their outermost sheet's atoms, in the monolayer's line-up. They are from a 6×6 k-mesh, which can widen the gap by about 0.1 eV.", "electron_barrier_ev": -0.304, "hole_barrier_ev": 3.91, "channel_gap_ev": 1.59}, "definitions": "The barrier for holes is the channel's valence edge less the insulator's, and that for electrons is the insulator's conduction edge less the channel's. By our own rule, the glass's valence edge passes over one filled level for every 20 anions, which in oxides usually puts it 0.2 to 0.7 eV under the highest, and with nitrogen can put it further. Its conduction edge passes over up to as many empty levels that are spread over fewer than ten atoms.", "run_times": ["r²SCAN and HSE06 on the channel in our DFT code, 2 runs (3 to 12 atoms): 24 to 45 s each on 16 vCPUs (AMD EPYC, Intel Xeon).", "melt, quench and vibrations of the glass with PET-MAD, 6 runs (121 atoms): 1,505 to 3,036 s each on 4 vCPUs (AMD EPYC, Intel Xeon).", "r²SCAN relaxation of the glass in our DFT code, 6 runs (121 atoms): 483 to 802 s each on 16 vCPUs (AMD EPYC, Intel Xeon).", "levels of the glass in our DFT code, once with HSE06 and twice with dielectric-dependent PBE0, 6 runs (121 atoms): 249 to 633 s each on 16 vCPUs (AMD EPYC, Intel Xeon).", "melt and quench of the film with PET-MAD, 16 runs (155 atoms): 1,065 to 4,003 s each on 4 vCPUs (AMD EPYC, Intel Xeon).", "relaxation of the sheet on the film with PET-MAD and D3, 16 runs (191 atoms): 547 to 1,160 s each on 4 vCPUs (AMD EPYC).", "r²SCAN+rVV10 relaxation of the stack in our DFT code, 16 runs (191 atoms): 89 to 227 s each on 16 vCPUs (AMD EPYC)."]}